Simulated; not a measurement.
{"formula": "PdSeO3", "space_group": "P2_1/m", "property": "doping limits", "method": {"name": "r²SCAN+rVV10 supercells of the charged native defects, at one k-point, corrected for their size, and set against HSE06's band edges", "program": "VASP 6.6.1, with our DFT code for the band edges and the permittivity, and pydefect 0.10.1 for the correction", "known_error": "Where two crystals' limits differed by 0.75 eV or more, the one with the lower value had reached the higher measured carrier density in 26 of 26 p-type pairs, mostly against three oxides, and 36 of 47 n-type ones, and in wide gaps the limits can be too hopeful by 0.7 eV or more."}, "notes": ["The limits are from vacancies of Pd, Se and O; the vacancy of a whole SeO₃ ion; interstitial Pd, Se and O; the antisites O on Pd, O on Se, Pd on O, Se on O, Se on Pd and Pd on Se. Net charges are in brackets, with any spin. With its electrons paired, each is taken at its usual charges, or, if it has none, at growing charges of both signs, up to one that is too great for it, and beyond 4 only as far as its ions' full charges lead. Unpaired electrons are tried where one of those states has a level for them. A listed state needn't be the defect's stable one anywhere in the gap, and at a high charge may include carriers that the host traps beside it. No molecular ion was calculated as an interstitial. The supercell has 60 atoms, and its images lie 9.9 Å apart. There, at one mean-value k-point, away from Γ, VASP relaxed 83 defect structures with PBEsol, and then, with r²SCAN+rVV10, each defect's best at each charge that it held. A relaxation stops, often at its first step in the second functional, once it is predicted to gain under 4 meV more in the first or 8 meV in the second, and that gain is counted. One that runs out of steps may have up to 50 meV left. The size correction (after Kumagai and Oba) uses a static permittivity of 5.1 to 7.5 by axis.", "A limit is the Fermi level at which the first of these native defects costs nothing, and says nothing of whether a dopant dissolves or is shallow.", "The remaining notes are on the crystal's structure and ground state.", "In our tests on compounds of Rh, Ir, Pd, Pt or Au with oxygen or a halogen, the gap in r²SCAN+rVV10 was typically 30 to 50% narrower than HSE06's, which may itself be too wide."], "values": {"host_band_gap_eV": 2.84, "p_type_limit_above_valence_band_eV": -0.29, "n_type_limit_below_conduction_band_eV": 0.54, "growth_for_these_limits": "the one that needs the least gas"}, "structure": {"cell": {"a": 3.87, "b": 6.385, "c": 6.112, "beta": 96.4}, "sites": [["Pd", "2a", 0, 0, 0], ["Se", "2e", 0.4376, 0.25, 0.6696], ["O", "2e", 0.2926, 0.25, 0.9411], ["O", "4f", 0.2966, 0.5395, 0.2901]], "relaxed_in": "r²SCAN+rVV10", "starting_structure": "a measured one from the Crystallography Open Database"}, "ground_state": {"method": "r²SCAN+rVV10", "program": "our DFT code", "energy_above_hull_meV_per_atom": 5, "magnetic_order": "none"}, "notes_on_the_results": {"notes": ["Aligned by the mean electrostatic potential, HSE06's valence-band top lies 0.87 eV below r²SCAN+rVV10's, and its conduction-band bottom 0.63 eV above r²SCAN+rVV10's, whose gap is 1.34 eV with the supercell's settings. In compounds of Pd, HSE06's gap may err either way, and the limits with it, which we haven't checked. The chemical potentials are bounded by the crystal's competing phases, calculated in our DFT code with r²SCAN+rVV10 at 0 K, and by O₂ at 1000 K and 1 bar, with free energies from CODATA and the NIST-JANAF tables. Any lower form of its own formula is ignored. These energies put the crystal 5 meV per atom above its competing phases of other formulas, which is within the functional's error, so it is taken as level with them, which narrows the chemical potentials' range or fixes them.", "p-type limit: −0.29 eV, counted from the valence-band top into the gap, and so inside the band. Only with the Fermi level there would interstitial Pd (2+) cost nothing. In a gap this wide, the error in that edge leaves it open whether p-type doping is hindered. This is with chemical potentials, counted from the elements at 0 K, of −0.30 eV for Pd, −0.46 eV for Se and −0.92 eV for O, in equilibrium with solid PdO from the Materials Project, solid PdSe₂O₅ from the Materials Project and solid PdSe from the Materials Project. By these energies the crystal can't form from O₂ at 1000 K and 1 bar (−1.10 eV for O), so the growth that needs the least of that gas is taken, whether or not it is the best. For p-type doping it is usually the worst.", "In that growth, with the Fermi level at the valence-band top, the formation energies, in the order in which the donors would pin it, are 0.57 eV for interstitial Pd (2+), 0.62 eV for interstitial Pd (+, spin 1/2), 2.05 eV for interstitial Se (3+, spin 1/2), 1.65 eV for interstitial Se (2+), 1.74 eV for Pd on O (2+) and 1.99 eV for interstitial Se (+, spin 1/2). Where a defect costs more at a greater charge, by these energies it never takes that charge with the Fermi level in the gap. Interstitial Pd (2+) has 3 O at 2.23 to 2.43 Å and 2 Pd at 2.60 Å.", "n-type limit: 0.54 eV, counted from the conduction-band bottom into the gap. With the Fermi level there, the Pd vacancy (2−) costs nothing. This is in the same growth.", "In that growth, with the Fermi level at the conduction-band bottom, the formation energies, in the order in which the acceptors would pin it, are −1.09 eV for the Pd vacancy (2−), −0.26 eV for interstitial O (2−), 0.75 eV for Se on O (2−), 1.82 eV for Pd on O (3−, spin 1/2), 0.63 eV for Se on O (−, spin 1/2), 1.36 eV for Pd on Se (2−), 2.97 eV for the Se vacancy (4−), 2.48 eV for the Se vacancy (3−, spin 1/2), 1.76 eV for Pd on O (2−), 3.26 eV for O on Se (3−, spin 1/2), 2.19 eV for O on Pd (2−), 4.42 eV for O on Se (4−), 1.46 eV for interstitial O (−, spin 1/2), 3.00 eV for O on Se (2−), 1.67 eV for Pd on O (−, spin 1/2), 2.00 eV for Pd on Se (−, spin 1/2), 2.65 eV for O on Pd (−, spin 1/2) and 3.36 eV for O on Se (−, spin 1/2). Where a defect costs more at a greater charge, by these energies it never takes that charge with the Fermi level in the gap. For O on Pd (4−) there is only a rough estimate from PBEsol, by which it would pin the Fermi level later. Around the Pd vacancy (2−), its 4 nearest O (at first 2.02 Å away) move about 0.15 Å outwards.", "The O vacancy (2+), the O vacancy (+), the SeO₃ vacancy (2+), the SeO₃ vacancy (+), interstitial Se (6+), interstitial Se (4+), interstitial Se (5+), O on Pd (2+), O on Pd (+), O on Se (2+), O on Se (+), Pd on O (4+), Pd on O (+), Pd on O (3+), Se on O (2+), Se on O (+), Se on Pd (4+), Se on Pd (2+), Se on Pd (3+) and Se on Pd (+) are left out, since each doesn't hold that charge here, and takes electrons from the valence band or from distant atoms. O on Se (6−), O on Se (5−), Pd on O (4−), Se on O (4−) and Se on O (3−) are left out, since each doesn't hold that charge here, and gives electrons to the conduction band or to distant atoms. Whether a defect holds a charge was tested only in PBEsol or r²SCAN, so a state that is left out might be held with the Fermi level between r²SCAN's band edge and HSE06's. Both limits lie beyond r²SCAN's own band edges, so such a state could pin the Fermi level sooner. A hole or an electron in a wide orbital that is made of a band's own states is taken to move with that band's edge from r²SCAN to HSE06. The formation energies above include that change, which is 0.87 eV for interstitial O (−, spin 1/2)."]}, "run_times": {"this_property": ["Our DFT code, r²SCAN single point, 2 runs (10 atoms): 4 s (60 k-points) and 9 s (240 k-points) on 4 vCPUs (Intel Xeon 6975P-C).", "Our DFT code, r²SCAN single point with band energies, 4 runs (10 atoms): from 6 s (60 k-points, bands at 29 k-points) to 31 s (60 k-points, bands at 144 k-points) on 4 vCPUs (Intel Xeon), summing to 61 s.", "Our DFT code, HSE06 single point with band energies (10 atoms, 112 k-points, bands at 3 k-points): 76 s on 16 vCPUs (AMD EPYC).", "Our DFT code, r²SCAN DFPT Γ-point phonons, permittivity and Born charges with their ground state (10 atoms, 108 k-points, further k-points of its own for the field's response): 64 s on 4 vCPUs (AMD EPYC 9R45).", "pydefect, finite-size charge corrections, 107 runs: 2 to 4 s each on 4 vCPUs (AMD EPYC), summing to 4.7 min.", "Its runs, timed or not, include those on the perfect crystal, and any on an element, but not those behind its hull of competing phases."]}}